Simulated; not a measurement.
{"molecule": "CoCp(CO)(NH3)", "what": "How ammine(carbonyl)(cyclopentadienyl)cobalt ionises, takes up an electron and breaks into ions, in the gas", "formula": "C6H8CoNO", "ligands": {"Cp": "cyclopentadienyl", "CO": "carbonyl", "NH3": "ammine"}, "about": "Each species is calculated as one molecule in vacuum, in its lowest form found. Molecules are chosen to fill series, and some have never been made.", "series": ["The ions of MCp(CO)(NH3), in the gas", "The ions of CoCp(CO)L (L neutral), in the gas", "Ions by the loss of Cp from MCp(CO)(NH3), in the gas", "Ions by the loss of Cp from CoCp(CO)L (L neutral), in the gas", "Ions by the loss of CO from MCp(CO)(NH3), in the gas", "Ions by the loss of CO from CoCp(CO)L (L neutral), in the gas", "Ions by the loss of NH3 from MCp(CO)(NH3), in the gas", "Ions by the loss of L from CoCp(CO)L (L neutral), in the gas"], "method": {"program": "PySCF 2.15.1, with density fitting. Our own code converges most of its orbitals, by direct minimisation, moves the atoms, and does some of its sums in a faster order.", "structures": "Relaxed in ωB97X-D3(BJ) and def2-TZVP (def2-SVP on C and H past 12 atoms), with core potentials beyond Kr, and with diffuse s and p functions for an anion. Differences of its forces gave the harmonic vibrations. Hirshfeld's charges and spins rest on spherical, spin-restricted Hartree–Fock atoms in their ground configurations, with fractional fillings.", "search": "A neutral's shapes, conformers and spins were searched with the learned potential OrbMol-v2, and then with DFT. Each ion was relaxed in its likely spins, first in def2-SVP, from the neutral's structure, from forms that the potential proposed and, with up to 8 atoms, from stretched and bent ones. It's the lowest form that any start reached, even if its bonds changed. Other isomers weren't searched for, and may lie lower.", "energies": "Differences of single points on those structures, with all electrons and scalar relativity (X2C), in x2c-TZVPPall with diffuse s, p and d functions (on H, x2c-TZVPall with a diffuse s). Each electronic state is the lowest found in ωB97X-D3(BJ), and the other methods start from it. Open shells are unrestricted, and so is a singlet where that was found to lower it. The main method is ωB97M-V, whose VV10 term is added after convergence, and B2GP-PLYP is a double hybrid. Each species has the spin that is lowest in ωB97M-V, unless all three other functionals put another lower. PBE0, and r²SCAN more so, tend to spread a hole or an extra electron too widely, which makes such ions too stable. An anion counts only if it holds its electron, in ωB97M-V and at its own structure, since the energy of one that doesn't depends on the basis.", "shared_terms": "Every method's value includes the same spin–orbit shift, from two-component X2C with Boettger's screening, in a split-valence basis, with 30% exact and 70% non-collinear Slater exchange, whose spin part is scaled where a transition metal's spin would otherwise change. In tests that scaling itself lowered a state by up to 0.14 eV (2% of an ionisation energy), and which states had it isn't recorded. The shift can also miss much of a degenerate level's lowering, which matters most in small radicals of heavy metals. Adiabatic values and thresholds are for 0 K, with the same unscaled zero-point energies. Vertical ones have none. An affinity is positive where the anion lies below the neutral.", "neutrals_whose_search_was_refined_in_PBE0-D3(BJ)_in_dft": ["CoCp(CO)(NH3)", "Cp", "CoCp(NH3)", "CO", "CoCp(CO)", "NH3"]}, "checks_against_measurements": ["On 24 measured vertical ionisation energies of transition metals' compounds (d⁰ and d¹⁰ halides and oxides, metallocenes and two carbonyls), ωB97M-V is off by a mean of 0.22 eV (2.3%), which passes the limit of 5% that was set beforehand, as do its trends. It had no case like this one, so this counts as unchecked.", "On 23 measured adiabatic ionisation energies of transition metals' compounds (small oxides, carbonyls, Cp compounds and three monofluorides), ωB97M-V is off by a mean of 0.22 eV (2.9%), which passes the limit of 5% that was set beforehand, as do its trends. It had no case like this one, so this counts as unchecked.", "On 36 measured adiabatic electron affinities of transition metals' compounds (mostly oxides and carbonyls, with only two halides), ωB97M-V is off by a mean of 0.20 eV (9.8%), which passes the limit of 12% that was set beforehand, as do its trends. It had no case like this one, so this counts as unchecked.", "On 14 measured vertical detachment energies (two thirds of them of metal halides' closed-shell anions), ωB97M-V is off by a mean of 0.13 eV (2.7%), but that is too few to judge. It gave no value for 1 more. Its mean signed error is -2.0%, and its largest is 0.22 eV. Its differences between related molecules are 17% off, and 5 of the 5 that are clearly not zero have the right sign. The other methods' mean errors are PBE0-D3(BJ) 11.1% on 14, r²SCAN-D4 15.0% on 14, B2GP-PLYP-D3(BJ) 5.4% on 14, CCSD(T) 1.2% on 14.", "On 16 measured thresholds of dissociative ionisation (of halomethanes, three hydrides and three carbonyls), ωB97M-V is off by a mean of 0.25 eV (2.1%), which passes the limit of 3% that was set beforehand, as do its trends. It had no case like this one, so this counts as unchecked.", "Vertical affinities and the other thresholds have no check of their own."], "check_of_the_search": "120 of these molecules, of up to 25 atoms, were drawn at random and calculated again from other starts, with twice the search. Of 63 main-group ones, 59 kept their ionisation energies and adiabatic affinity within 0.05 eV (about 0.5% of an ionisation energy), and in 1 a value changed by over 0.2 eV or only one search found the ion. Of 57 with a transition metal, 54 kept their ionisation energies and adiabatic affinity within 0.05 eV (about 0.5% of an ionisation energy), and in none a value changed by over 0.2 eV or only one search found the ion.", "check_in_a_second_code": "Psi4 1.11 repeated ωB97M-V's single points for 56 small molecules drawn at random, from its own first guess and with no search for the electronic state. Of 99 adiabatic ionisation energies and affinities, 88 agree within 0.02 eV (about 0.2% of an ionisation energy, or 1% of an affinity), and 9 differ by over 0.1 eV. In 8 of those Psi4's total energies are the higher, as they would be if it stopped in a higher state. The median difference is 0.3 meV. ", "doubts": ["Some of these results are doubtful; see the notes after them."], "ionisation": {"vertical_ionisation_energy": {"eV": {"ωB97M-V": 6.23, "PBE0-D3(BJ)": 6.27, "r²SCAN-D4": 6.13, "B2GP-PLYP-D3(BJ)": 6.1}, "agreement": "They agree on its sign, and span 0.17 eV (3% of ωB97M-V's).", "of_which_eV": {"spin–orbit": -0.01}}, "adiabatic_ionisation_energy": {"eV": {"ωB97M-V": 5.79, "PBE0-D3(BJ)": 5.85, "r²SCAN-D4": 5.73, "B2GP-PLYP-D3(BJ)": 5.43}, "agreement": "They agree on its sign, and span 0.42 eV (7% of ωB97M-V's).", "of_which_eV": {"zero-point": 0.11, "spin–orbit": 0.0}}, "the_ion's_relaxation_from_the_neutral's_structure_in_ωB97M-V_eV": -0.56, "the_orbital_that_is_emptied_in_ωB97M-V": {"percent_on": {"Co 3d": 44, "C 2p": 41, "N 2p": 5}, "rms_radius_Å": 1.8, "without_that_electron_it_is_a": "doublet"}}, "attachment": {"adiabatic_electron_affinity": {"the_ion_is": "loosely held pieces", "eV": {"ωB97M-V": 0.54, "PBE0-D3(BJ)": 0.55, "r²SCAN-D4": 0.8, "B2GP-PLYP-D3(BJ)": 0.75}, "agreement": "They agree on its sign, and span 0.26 eV (48% of ωB97M-V's).", "of_which_eV": {"zero-point": 0.08, "spin–orbit": 0.0}}, "anion's_vertical_detachment_energy": {"the_ion_is": "loosely held pieces", "eV": {"ωB97M-V": 1.56, "PBE0-D3(BJ)": 1.5, "r²SCAN-D4": 1.73, "B2GP-PLYP-D3(BJ)": 1.1}, "agreement": "They agree on its sign, and span 0.63 eV (40% of ωB97M-V's).", "of_which_eV": {"spin–orbit": 0.0}}, "the_extra_electron's_orbital_in_the_relaxed_anion_in_ωB97M-V": {"percent_on": {"Co 3d": 67, "Co 4s": 21, "C 2p": 6}, "rms_radius_Å": 1.4, "without_that_electron_it_is_a": "triplet"}, "notes": ["At the neutral's structure, CoCp(CO)(NH3)⁻ isn't bound in these calculations, so no vertical affinity is given.", "CoCp(CO)(NH3)⁻ has 1 stretched or broken Co–N bond (3.77 Å). Without the long bond, its pieces are C6H5CoO (Hirshfeld charge -0.95) and NH3 (Hirshfeld charge -0.05).", "A spectrum is unlikely to show the adiabatic value, since that form is so unlike the neutral, and a barrier may lie between them.", "In the search's def2-SVP, the lowest form with the neutral's bonds is a doublet 0.6 eV higher, which may not be a minimum.", "With its dipole of 4.9 D in ωB97M-V, the neutral may hold an electron very weakly at its own structure, farther out than these bases reach."]}, "breaking": {"a_threshold_is": "The least energy that an electron has to bring, for two parts at rest in their lowest forms. An ion can appear later than that, since no barrier or rate of breaking is calculated, and attachment happens only at the molecule's resonances, which aren't calculated either. A negative threshold means that the step gives out energy. To break a bond into neutrals or an ion pair, an electron usually has to excite the molecule first, which can take several eV more than the energy given. Only the breaks that are listed were calculated, and another, such as one within a ligand or the loss of H2 or HX, may need less.", "breaks": [{"parts": [{"species": "Co(CO)(NH3)", "name": "ammine(carbonyl)cobalt", "spins": {"Co(CO)(NH3)": "doublet", "Co(CO)(NH3)⁺": "triplet"}, "in_ωB97M-V_eV": {"adiabatic ionisation energy": 5.74}, "notes": ["The lowest form found of Co(CO)(NH3)⁻ doesn't hold its electron in ωB97M-V."]}, {"species": "Cp", "name": "cyclopentadienyl radical", "spins": {"Cp": "doublet", "Cp⁺": "triplet", "Cp⁻": "singlet"}, "in_ωB97M-V_eV": {"adiabatic ionisation energy": 8.32, "adiabatic electron affinity": 1.78}}], "thresholds": [{"bond dissociation energy at 0 K": "CoCp(CO)(NH3) → Co(CO)(NH3) + Cp", "eV": {"ωB97M-V": 2.84, "PBE0-D3(BJ)": 2.81, "r²SCAN-D4": 2.71, "B2GP-PLYP-D3(BJ)": 1.95}, "agreement": "They agree on its sign, and span 0.89 eV (31% of ωB97M-V's).", "of_which_eV": {"zero-point": -0.11, "spin–orbit": -0.01}}, {"dissociative ionisation": "e⁻ + CoCp(CO)(NH3) → Co(CO)(NH3)⁺ + Cp + 2 e⁻", "eV": {"ωB97M-V": 8.58, "PBE0-D3(BJ)": 8.64, "r²SCAN-D4": 8.96, "B2GP-PLYP-D3(BJ)": 8.05}, "agreement": "They agree on its sign, and span 0.91 eV (11% of ωB97M-V's).", "of_which_eV": {"zero-point": -0.09, "spin–orbit": 0.0}, "dissociation_energy_of_CoCp(CO)(NH3)⁺_into_these_in_ωB97M-V_eV": 2.8}, {"dissociative ionisation": "e⁻ + CoCp(CO)(NH3) → Co(CO)(NH3) + Cp⁺ + 2 e⁻", "eV": {"ωB97M-V": 11.16, "PBE0-D3(BJ)": 11.05, "r²SCAN-D4": 10.9, "B2GP-PLYP-D3(BJ)": 10.14}, "agreement": "They agree on its sign, and span 1.02 eV (9% of ωB97M-V's).", "of_which_eV": {"zero-point": -0.03, "spin–orbit": -0.01}, "dissociation_energy_of_CoCp(CO)(NH3)⁺_into_these_in_ωB97M-V_eV": 5.38}, {"dissociative attachment": "e⁻ + CoCp(CO)(NH3) → Co(CO)(NH3) + Cp⁻", "eV": {"ωB97M-V": 1.06, "PBE0-D3(BJ)": 1.07, "r²SCAN-D4": 1.02, "B2GP-PLYP-D3(BJ)": 0.12}, "agreement": "They agree on its sign, and span 0.95 eV (90% of ωB97M-V's).", "of_which_eV": {"zero-point": -0.11, "spin–orbit": -0.01}, "dissociation_energy_of_CoCp(CO)(NH3)⁻_into_these_in_ωB97M-V_eV": 1.6}, {"ion pair": "e⁻ + CoCp(CO)(NH3) → Co(CO)(NH3)⁺ + Cp⁻ + e⁻", "eV": {"ωB97M-V": 6.8, "PBE0-D3(BJ)": 6.91, "r²SCAN-D4": 7.27, "B2GP-PLYP-D3(BJ)": 6.21}, "agreement": "They agree on its sign, and span 1.06 eV (16% of ωB97M-V's).", "of_which_eV": {"zero-point": -0.09, "spin–orbit": 0.0}}]}, {"parts": [{"species": "CoCp(NH3)", "name": "ammine(cyclopentadienyl)cobalt", "spins": {"CoCp(NH3)": "triplet", "CoCp(NH3)⁺": "quartet", "CoCp(NH3)⁻": "quartet"}, "in_ωB97M-V_eV": {"adiabatic ionisation energy": 5.77, "adiabatic electron affinity, to CoCp(NH3)⁻ (as loosely held pieces)": -0.5}, "notes": ["CoCp(NH3)⁻ has 1 stretched or broken Co–N bond (5.40 Å). Without the long bond, its pieces are C5H5Co (Hirshfeld charge -0.96) and NH3 (Hirshfeld charge -0.04).", "In the search's def2-SVP, the lowest form with the neutral's bonds is a doublet 0.1 eV higher, which may not be a minimum."]}, {"species": "CO", "name": "carbon monoxide", "spins": {"CO": "singlet", "CO⁺": "doublet"}, "in_ωB97M-V_eV": {"adiabatic ionisation energy": 14.21}, "notes": ["No form of CO⁻ was found that holds its electron and lies less than 1 eV above CO, in ωB97X-D3(BJ) and without zero-point energy."]}], "thresholds": [{"bond dissociation energy at 0 K": "CoCp(CO)(NH3) → CoCp(NH3) + CO", "eV": {"ωB97M-V": 0.99, "PBE0-D3(BJ)": 1.31, "r²SCAN-D4": 1.65, "B2GP-PLYP-D3(BJ)": 0.54}, "agreement": "They agree on its sign, and span 1.11 eV (112% of ωB97M-V's).", "of_which_eV": {"zero-point": -0.07, "spin–orbit": 0.0}}, {"dissociative ionisation": "e⁻ + CoCp(CO)(NH3) → CoCp(NH3)⁺ + CO + 2 e⁻", "eV": {"ωB97M-V": 6.76, "PBE0-D3(BJ)": 6.97, "r²SCAN-D4": 7.49, "B2GP-PLYP-D3(BJ)": 6.69}, "agreement": "They agree on its sign, and span 0.80 eV (12% of ωB97M-V's).", "of_which_eV": {"zero-point": -0.01, "spin–orbit": 0.0}, "dissociation_energy_of_CoCp(CO)(NH3)⁺_into_these_in_ωB97M-V_eV": 0.97}, {"dissociative ionisation": "e⁻ + CoCp(CO)(NH3) → CoCp(NH3) + CO⁺ + 2 e⁻", "eV": {"ωB97M-V": 15.2, "PBE0-D3(BJ)": 15.29, "r²SCAN-D4": 15.49, "B2GP-PLYP-D3(BJ)": 14.57}, "agreement": "They agree on its sign, and span 0.92 eV (6% of ωB97M-V's).", "of_which_eV": {"zero-point": -0.07, "spin–orbit": 0.0}, "dissociation_energy_of_CoCp(CO)(NH3)⁺_into_these_in_ωB97M-V_eV": 9.42}, {"dissociative attachment": "e⁻ + CoCp(CO)(NH3) → CoCp(NH3)⁻ (as loosely held pieces) + CO", "eV": {"ωB97M-V": 1.49, "PBE0-D3(BJ)": 1.72, "r²SCAN-D4": 2.04, "B2GP-PLYP-D3(BJ)": 1.06}, "agreement": "They agree on its sign, and span 0.98 eV (66% of ωB97M-V's).", "of_which_eV": {"zero-point": -0.22, "spin–orbit": 0.0}, "dissociation_energy_of_CoCp(CO)(NH3)⁻_into_these_in_ωB97M-V_eV": 2.03}, {"ion pair": "e⁻ + CoCp(CO)(NH3) → CoCp(NH3)⁻ (as loosely held pieces) + CO⁺ + e⁻", "eV": {"ωB97M-V": 15.7, "PBE0-D3(BJ)": 15.69, "r²SCAN-D4": 15.88, "B2GP-PLYP-D3(BJ)": 15.08}, "agreement": "They agree on its sign, and span 0.80 eV (5% of ωB97M-V's).", "of_which_eV": {"zero-point": -0.21, "spin–orbit": 0.0}}]}, {"parts": [{"species": "CoCp(CO)", "name": "carbonyl(cyclopentadienyl)cobalt", "spins": {"CoCp(CO)": "triplet", "CoCp(CO)⁺": "quartet", "CoCp(CO)⁻": "doublet"}, "in_ωB97M-V_eV": {"adiabatic ionisation energy": 7.19, "adiabatic electron affinity": 0.83}}, {"species": "NH3", "name": "ammonia", "spins": {"NH3": "singlet", "NH3⁺": "doublet"}, "in_ωB97M-V_eV": {"adiabatic ionisation energy": 10.12}, "notes": ["No form of NH3⁻ was found that holds its electron and lies less than 1 eV above NH3, in ωB97X-D3(BJ) and without zero-point energy."]}], "thresholds": [{"bond dissociation energy at 0 K": "CoCp(CO)(NH3) → CoCp(CO) + NH3", "eV": {"ωB97M-V": 0.53, "PBE0-D3(BJ)": 0.52, "r²SCAN-D4": 0.53, "B2GP-PLYP-D3(BJ)": -0.16}, "agreement": "They disagree on its sign, and span 0.69 eV (130% of ωB97M-V's).", "of_which_eV": {"zero-point": -0.06, "spin–orbit": 0.0}}, {"dissociative ionisation": "e⁻ + CoCp(CO)(NH3) → CoCp(CO)⁺ + NH3 + 2 e⁻", "eV": {"ωB97M-V": 7.73, "PBE0-D3(BJ)": 7.79, "r²SCAN-D4": 8.11, "B2GP-PLYP-D3(BJ)": 7.59}, "agreement": "They agree on its sign, and span 0.52 eV (7% of ωB97M-V's).", "of_which_eV": {"zero-point": -0.05, "spin–orbit": 0.0}, "dissociation_energy_of_CoCp(CO)(NH3)⁺_into_these_in_ωB97M-V_eV": 1.94}, {"dissociative ionisation": "e⁻ + CoCp(CO)(NH3) → CoCp(CO) + NH3⁺ + 2 e⁻", "eV": {"ωB97M-V": 10.65, "PBE0-D3(BJ)": 10.54, "r²SCAN-D4": 10.47, "B2GP-PLYP-D3(BJ)": 9.89}, "agreement": "They agree on its sign, and span 0.76 eV (7% of ωB97M-V's).", "of_which_eV": {"zero-point": -0.1, "spin–orbit": 0.0}, "dissociation_energy_of_CoCp(CO)(NH3)⁺_into_these_in_ωB97M-V_eV": 4.87}, {"dissociative attachment": "e⁻ + CoCp(CO)(NH3) → CoCp(CO)⁻ + NH3", "eV": {"ωB97M-V": -0.29, "PBE0-D3(BJ)": -0.29, "r²SCAN-D4": -0.53, "B2GP-PLYP-D3(BJ)": -0.51}, "agreement": "They agree on its sign, and span 0.24 eV (83% of ωB97M-V's).", "of_which_eV": {"zero-point": -0.12, "spin–orbit": 0.0}, "dissociation_energy_of_CoCp(CO)(NH3)⁻_into_these_in_ωB97M-V_eV": 0.25}, {"ion pair": "e⁻ + CoCp(CO)(NH3) → CoCp(CO)⁻ + NH3⁺ + e⁻", "eV": {"ωB97M-V": 9.83, "PBE0-D3(BJ)": 9.73, "r²SCAN-D4": 9.4, "B2GP-PLYP-D3(BJ)": 9.54}, "agreement": "They agree on its sign, and span 0.43 eV (4% of ωB97M-V's).", "of_which_eV": {"zero-point": -0.17, "spin–orbit": 0.0}}]}], "notes": ["In ωB97M-V the lowest dissociative ionisation here is e⁻ + CoCp(CO)(NH3) → CoCp(NH3)⁺ + CO + 2 e⁻, at 6.76 eV. It's the lowest in the other methods too.", "In ωB97M-V the lowest dissociative attachment here is e⁻ + CoCp(CO)(NH3) → CoCp(CO)⁻ + NH3, at -0.29 eV. It's the lowest in the other methods too."]}, "structures": [{"species": "CoCp(CO)(NH3)", "spin": "triplet", "⟨S²⟩_in_ωB97M-V": 2.06, "spins_relaxed": ["singlet", "triplet"], "electronic_energies_of_other_low_spins_over_this_one_eV": {"singlet": {"ωB97M-V": 0.11, "PBE0-D3(BJ)": 0.14, "r²SCAN-D4": -0.19, "B2GP-PLYP-D3(BJ)": -1.28}}, "in_ωB97X-D3(BJ)": {"parts": [{"part": "Co", "count": 1, "Hirshfeld_charge_e": 0.09, "Hirshfeld_spin": 1.86}, {"part": "Cp", "count": 1, "distances_Å": {"Co–C": [2.218, 2.219, 2.243, 2.274, 2.274]}, "Hirshfeld_charge_e": -0.23, "Hirshfeld_spin": 0.16}, {"part": "CO", "count": 1, "distances_Å": {"Co–C": 1.817}, "Hirshfeld_charge_e": -0.08, "Hirshfeld_spin": -0.08}, {"part": "NH3", "count": 1, "distances_Å": {"Co–N": 2.201}, "Hirshfeld_charge_e": 0.22, "Hirshfeld_spin": 0.06}], "angles_degrees": {"C–Co–Cp": [128], "C–Co–N": [104], "Cp–Co–N": [126]}, "zero_point_energy_eV": 3.51, "atoms_Å": "Co 0.000 0.000 0.000; C -1.441 -0.805 1.481; C -1.431 -1.723 0.395; C -0.115 -2.254 0.276; C 0.681 -1.688 1.312; C -0.137 -0.800 2.065; H -2.307 -0.247 1.838; H -2.277 -1.957 -0.252; H 0.219 -2.982 -0.464; H 1.732 -1.914 1.502; H 0.167 -0.235 2.948; C -0.398 0.263 -1.753; O -0.738 0.256 -2.849; N 1.622 1.433 0.402; H 1.362 2.406 0.272; H 1.960 1.321 1.351; H 2.390 1.237 -0.231"}}, {"species": "CoCp(CO)(NH3)⁺", "spin": "doublet", "⟨S²⟩_in_ωB97M-V": 0.78, "spins_relaxed": ["doublet", "quartet"], "electronic_energies_of_other_low_spins_over_this_one_eV": {"quartet": {"ωB97M-V": 0.47, "PBE0-D3(BJ)": 0.52, "r²SCAN-D4": 1.02, "B2GP-PLYP-D3(BJ)": 0.69}}, "starts_relaxed": {"by the learned potential": 48, "by DFT": 5}, "in_ωB97X-D3(BJ)": {"parts": [{"part": "Co", "count": 1, "Hirshfeld_charge_e": 0.19, "Hirshfeld_spin": 0.97}, {"part": "Cp", "count": 1, "distances_Å": {"Co–C": [2.07, 2.072, 2.12, 2.126, 2.135]}, "Hirshfeld_charge_e": 0.3, "Hirshfeld_spin": 0.02}, {"part": "CO", "count": 1, "distances_Å": {"Co–C": 1.843}, "Hirshfeld_charge_e": 0.15, "Hirshfeld_spin": 0.0}, {"part": "NH3", "count": 1, "distances_Å": {"Co–N": 1.995}, "Hirshfeld_charge_e": 0.36, "Hirshfeld_spin": 0.01}], "angles_degrees": {"C–Co–Cp": [125], "C–Co–N": [100], "Cp–Co–N": [133]}, "zero_point_energy_eV": 3.625, "atoms_Å": "Co 0.000 0.000 0.000; C -1.358 -1.553 0.196; C -0.018 -2.122 0.137; C 0.709 -1.607 1.213; C -0.157 -0.705 1.940; C -1.451 -0.745 1.354; H -2.168 -1.770 -0.502; H 0.347 -2.810 -0.625; H 1.757 -1.809 1.439; H 0.117 -0.147 2.837; H -2.328 -0.186 1.680; C -0.197 0.111 -1.830; O -0.350 0.093 -2.947; N 1.266 1.512 0.295; H 0.796 2.415 0.232; H 1.700 1.475 1.214; H 2.022 1.535 -0.386"}}, {"species": "CoCp(CO)(NH3)⁻", "spin": "doublet", "⟨S²⟩_in_ωB97M-V": 0.94, "spins_relaxed": ["doublet", "quartet"], "starts_relaxed": {"by the learned potential": 48, "by DFT": 6}, "in_ωB97X-D3(BJ)": {"parts": [{"part": "Co", "count": 1, "Hirshfeld_charge_e": -0.07, "Hirshfeld_spin": 1.31}, {"part": "Cp", "count": 1, "distances_Å": {"Co–C": [2.216, 2.22, 2.315, 2.324, 2.387]}, "Hirshfeld_charge_e": -0.47, "Hirshfeld_spin": 0.04}, {"part": "CO", "count": 1, "distances_Å": {"Co–C": 1.687}, "Hirshfeld_charge_e": -0.41, "Hirshfeld_spin": -0.33}, {"part": "NH3", "count": 1, "distances_Å": {"Co–N": 3.766}, "Hirshfeld_charge_e": -0.05, "Hirshfeld_spin": -0.01}], "angles_degrees": {"C–Co–Cp": [169], "C–Co–N": [65], "Cp–Co–N": [107]}, "zero_point_energy_eV": 3.427, "atoms_Å": "Co 0.000 0.000 0.000; C -1.325 -0.019 1.781; C -1.448 -1.268 1.097; C -0.205 -1.956 1.221; C 0.677 -1.144 1.983; C -0.009 0.054 2.323; H -2.108 0.732 1.899; H -2.343 -1.646 0.600; H 0.031 -2.935 0.801; H 1.714 -1.380 2.231; H 0.403 0.883 2.902; C 0.688 0.763 -1.337; O 1.218 1.328 -2.232; N 2.289 2.873 0.832; H 1.554 3.551 1.010; H 2.485 2.947 -0.163; H 1.826 1.966 0.913"}}], "notes_on_the_results": {"doubts": ["The double hybrid lies 0.90 eV outside the other functionals' range for e⁻ + CoCp(CO)(NH3) → Co(CO)(NH3) + Cp⁻ (and over 0.6 eV for 5 more thresholds). Either side may be wrong, as where one determinant describes a species badly.", "The methods disagree on the spin of CoCp(CO)(NH3): the singlet is lower in r²SCAN-D4 and B2GP-PLYP-D3(BJ), by up to 1.28 eV. The relaxed CoCp(CO)(NH3) is taken as the triplet in every method.", "In the reference determinant of B2GP-PLYP-D3(BJ), CoCp(CO)(NH3) is a mixture of spins (⟨S²⟩ is 2.51, against 2.00 for a pure triplet), which makes B2GP-PLYP-D3(BJ) less sure.", "In the reference determinant of B2GP-PLYP-D3(BJ), CoCp(CO)(NH3)⁺ is a mixture of spins (⟨S²⟩ is 0.99, against 0.75 for a pure doublet), which makes B2GP-PLYP-D3(BJ) less sure.", "In ωB97M-V, CoCp(CO)(NH3)⁻ is a mixture of spins (⟨S²⟩ is 0.94, against 0.75 for a pure doublet), and no energy is corrected for that.", "In the reference determinant of B2GP-PLYP-D3(BJ), Co(CO)(NH3) is a mixture of spins (⟨S²⟩ is 1.33, against 0.75 for a pure doublet), which makes B2GP-PLYP-D3(BJ) less sure.", "CoCp(NH3)⁻ keeps 1 imaginary mode, of up to 79i cm⁻¹, which pushing the atoms that way didn't remove.", "The methods disagree on the spin of CoCp(CO)⁺: the doublet is lower in r²SCAN-D4, by up to 0.11 eV. The relaxed CoCp(CO)⁺ is taken as the quartet in every method.", "In ωB97M-V, CoCp(CO)⁻ is a mixture of spins (⟨S²⟩ is 0.94, against 0.75 for a pure doublet), and no energy is corrected for that.", "In the reference determinant of B2GP-PLYP-D3(BJ), CoCp(CO)(NH3)⁺ at the neutral's structure is a mixture of spins (⟨S²⟩ is 1.30, against 0.75 for a pure doublet), which makes B2GP-PLYP-D3(BJ) less sure.", "In the reference determinant of B2GP-PLYP-D3(BJ), CoCp(CO)(NH3) at the anion's structure is a mixture of spins (⟨S²⟩ is 2.23, against 2.00 for a pure triplet), which makes B2GP-PLYP-D3(BJ) less sure."]}, "run_times": ["ωB97X-D3(BJ) relaxations of a neutral species, with its vibrations, and its single points in four functionals and with spin–orbit coupling, and its ions at that structure, its Hartree–Fock orbitals and its dipole in small fields, in PySCF, 3 runs (13 to 17 atoms): 1,825 to 2,971 s each on 8 vCPUs (AMD EPYC).", "search over the ions' shapes, conformers and spins, with the learned potential OrbMol-v2, 6 runs (4 to 17 atoms): 15 to 129 s each on 4 vCPUs (AMD EPYC).", "ωB97X-D3(BJ) relaxations of a cation, with its vibrations, and its single points in four functionals and with spin–orbit coupling, in PySCF, 3 runs (13 to 17 atoms): 1,116 to 2,423 s each on 8 vCPUs (AMD EPYC, Intel Xeon).", "ωB97X-D3(BJ) relaxations of an anion, with its vibrations, and its single points in four functionals and with spin–orbit coupling, in PySCF, 3 runs (13 to 17 atoms): 1,872 to 3,654 s each on 8 vCPUs (AMD EPYC).", "search over shapes, conformers and spins, with the learned potential OrbMol-v2 (7 atoms): 20 s on 4 vCPUs (AMD EPYC).", "ωB97X-D3(BJ) relaxations of a neutral species, with its vibrations, and its single points in four functionals and with spin–orbit coupling, and its ions at that structure, its Hartree–Fock orbitals and its dipole in small fields, in PySCF, 4 runs (2 to 10 atoms): 21 to 1,122 s each on 4 vCPUs (AMD EPYC).", "ωB97X-D3(BJ) relaxations of a cation, with its vibrations, and its single points in four functionals and with spin–orbit coupling, in PySCF, 4 runs (2 to 10 atoms): 26 to 811 s each on 4 vCPUs (AMD EPYC).", "ωB97X-D3(BJ) relaxations of an anion, in PySCF, 3 runs (2 to 7 atoms): 14 to 1,308 s each on 4 vCPUs (AMD EPYC).", "ωB97X-D3(BJ) relaxations of an anion, with its vibrations, and its single points in four functionals and with spin–orbit coupling, in PySCF (10 atoms): 441 s on 4 vCPUs (AMD EPYC)."]}